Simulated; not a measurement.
{"formula": "BaPb4Te5", "space_group": "Immm", "property": "relaxed structure and formation energy", "method": {"name": "r²SCAN+rVV10", "program": "dft"}, "notes": ["A learned potential took the relaxation's first steps, and DFT finished it. No distortion of lower symmetry was looked for, except any that an order of spins or orbitals brings, so the crystal may be unstable against one.", "The values with spin–orbit coupling rest on a further run, with no atom moved. All the others leave it out. In our tests on four compounds of Pb, formation energies lay 0.12 eV per atom below measured enthalpies on average without the coupling, and 0.03 below with it.", "The hull is built from a list of measured and predicted phases of these elements, in the same method. Most of those were relaxed by a learned potential and then loosely by DFT, which in a few left the potential's cell as it was.", "Without spin–orbit coupling, which lowers free atoms of Tl, Pb, Bi and Po, the cohesive energy is too high.", "A label such as Pb1 counts that element's sites, in the structure's order.", "The formation energy is relative to bcc Ba, fcc Pb and trigonal Te.", "Our list of phases has no other structure of this formula, so none was compared.", "Without spin–orbit coupling, the gap in r²SCAN+rVV10 of a compound of Pb, Bi or Po can be far wider than the real one, as it is in PbTe and Bi₂Te₃.", "With spin–orbit coupling a gap in r²SCAN+rVV10 is usually too narrow, so it needn't be nearer the real one than the gap without."], "structure": {"cell": {"a": 4.657, "b": 6.611, "c": 23.405}, "sites": [["Ba", "2a", 0, 0, 0], ["Pb", "4i", 0, 0, 0.203], ["Pb", "4i", 0, 0, 0.3985], ["Te", "2d", 0.5, 0, 0.5], ["Te", "4j", 0.5, 0, 0.1083], ["Te", "4j", 0.5, 0, 0.3023]], "relaxed_in": "r²SCAN+rVV10", "before_relaxation": {"source": "a calculated one from the Alexandria database", "space_group": "Immm", "cell": {"a": 4.702, "b": 6.676, "c": 23.659}, "sites": [["Ba", "2a", 0, 0, 0], ["Pb", "4i", 0, 0, 0.203], ["Pb", "4i", 0, 0, 0.3986], ["Te", "2d", 0.5, 0, 0.5], ["Te", "4j", 0.5, 0, 0.1081], ["Te", "4j", 0.5, 0, 0.3019]]}}, "values": {"formation_energy_eV_per_atom": -0.791, "energy_above_hull_meV_per_atom": 24, "cohesive_energy_eV_per_atom": 3.51, "band_gap_eV": 1.44, "gap_is_direct": false, "least_direct_gap_eV": 1.49, "density_g_per_cm3": 7.39, "volume_Å3_per_atom": 36.02, "magnetic_order": "none", "formation_energy_with_spin_orbit_eV_per_atom": -0.715, "band_gap_with_spin_orbit_eV": 0.52, "least_direct_gap_with_spin_orbit_eV": 0.54, "dimensions_of_bonding": 3, "is_polar": false, "nearest_neighbours_Å": {"Pb–Te": 3.22, "Ba–Te": 3.31}, "neighbours": {"Ba": "6 Te (2 at 3.31 and 4 at 3.44 Å) [BaTe₆ octahedron, angles 85 to 95°]", "Pb1": "6 Te (2 at 3.22, 2 at 3.29 and 2 at 3.31 Å) [PbTe₆ octahedron]", "Pb2": "6 Te (2 at 3.24, 2 at 3.31 and 2 at 3.33 Å) [PbTe₆ octahedron]", "Te1": "2 Ba at 3.31 Å and 4 Pb at 3.33 Å", "Te2": "4 Pb (2 at 3.22 and 2 at 3.31 Å) and 2 Ba at 3.44 Å", "Te3": "6 Pb (2 at 3.24, 2 at 3.29 and 2 at 3.31 Å)"}, "lowest_mixture_of_other_formulas": [{"formula": "PbTe", "space_group": "Fm-3m", "share_of_atoms": 0.8, "formation_energy_eV_per_atom": -0.489, "structure_is_from": "the Materials Project"}, {"formula": "BaTe", "space_group": "Fm-3m", "share_of_atoms": 0.2, "formation_energy_eV_per_atom": -2.114, "structure_is_from": "the Materials Project"}], "energy_above_that_mixture_meV_per_atom": 24}, "notes_on_the_results": {"notes": ["Through its 6 Te, Ba shares edges with 2 Ba and 10 Pb, and corners with 2 Ba (Ba–Te–Ba 180°) and 4 Pb. Through its 6 Te, Pb1 shares edges with 1 Ba and 11 Pb, and corners with 2 Ba and 4 Pb (Pb–Te–Pb 176 to 179°). Through its 6 Te, Pb2 shares edges with 4 Ba and 8 Pb, and corners with 6 Pb (Pb–Te–Pb 175 to 180°).", "The relaxed crystal is itself among the listed phases, one from Alexandria.", "No moments survive from a start with parallel spins.", "The band gap is indirect, from a point near k = (0, 0.44, 0) to the zone-boundary point k = (0.5, 0.5, 0). The least direct gap lies at a point near k = (0, 0.44, 0.06). Here k is in the reciprocal axes of the conventional cell."], "on_the_method": {"known_error": "On compounds with a large volume per atom in our tests, it missed measured formation enthalpies by 0.06 eV per atom and volumes by 1.7% on average. Its competing phases and elements may have used any of our builds. Put on one zero, their energies agreed within 0.13 meV per atom in nine of ten, but about one magnetic run in fifty ended in another state."}}, "run_times": {"relaxation_and_ground_state": ["The learned potential PET-MAD, first guess at the structure, which DFT may not use (10 atoms): 10 s on 4 vCPUs (AMD EPYC).", "r²SCAN+rVV10 single point, 2 runs (10 atoms): 11 s (15 k-points) and 19 s (25 k-points, spin-polarised) on 4 vCPUs (Intel Xeon).", "r²SCAN+rVV10 relaxation (10 atoms, 25 k-points, 6 steps): 26 s on 4 vCPUs (Intel Xeon).", "r²SCAN+rVV10 relaxation (10 atoms, 120 k-points, 4 steps): 21 s on 16 vCPUs (Intel Xeon).", "r²SCAN+rVV10 single point with band energies, 2 runs (10 atoms, 25 k-points): 10 s (bands at 52 k-points) and 15 s (bands at 59 k-points) on 16 vCPUs (Intel Xeon).", "r²SCAN+rVV10 single point with band energies, 4 runs (10 atoms, 25 k-points): from 13 s (bands at 13 k-points) to 28 s (bands at 21 k-points) on 4 vCPUs (Intel Xeon), summing to 80 s.", "r²SCAN+rVV10+SOC single point with band energies, 2 runs (10 atoms, 15 k-points): 19 s (bands at 12 k-points) and 31 s (with a search for the band edges over many further k-points) on 16 vCPUs (Intel Xeon).", "Together these used 35 vCPU-minutes."]}}